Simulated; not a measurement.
{"formula": "La4Bi2TeSe", "space_group": "P2/m", "property": "orbital make-up of the electronic states", "method": {"name": "r²SCAN+rVV10, with Löwdin's projections of the states", "program": "our DFT code", "known_error": "In our tests on 61 crystals, our DFT code and VASP agreed within 0.05 eV on a centre and 1 point on a share nine times in ten, but another choice of orbitals often changes a share by 10 to 60% of itself, and typically moves a centre by 0.1 eV, or by 0.3 for an early metal's d and 0.7 for a metal's p."}, "notes": ["Our DFT code projects the states on free atoms' orbitals, made orthogonal by Löwdin's method, and our own script averages over energy, so counts and shares are approximate.", "A shell's centre is the mean energy of the middle 80% of its filled states, over all its element's atoms, and its marks are the means around their 10% and 90% points. Its count includes its share of the bonds, so a formally empty shell has one too.", "Energies are from the Fermi level, and states are counted down to −12 eV, or −17 for La 5d, Bi 6s, Bi 6p, Te 5s, Te 5p and Se 4p. A shell may have gaps between its marks, so its centre is a mean and needn't be a level. Weight in a distant band can pull a mark far out, and the centre too.", "Densities of states are of both spins, and are converged to about 5%, except beside narrow peaks and in dips. Those at the Fermi level are averaged over about 0.1 eV, so beside a steep edge they take in its tail.", "The rest of the states lies in shells that aren't named, such as most elements' outer s, or in no orbital, as between the atoms. Most metals' empty p shells aren't projected on, so their neighbours' counts and shares take in part of that weight.", "The d shell of La is wide enough to take in part of the neighbours' states, so its weight in the filled states and at the Fermi level can be too high.", "The f shell of La is empty in the free atom, so its count is mixed in from other states, and its weight in the filled states and at the Fermi level depends much on the projection.", "These states are calculated without spin–orbit coupling, which would split Bi 6p, Se 4p and Te 5p."], "values": {"filled_shells": {"La 5d": {"electrons_per_atom": 2.1, "centre_eV": null, "lower_mark_eV": null, "upper_mark_eV": -0.4}, "La 4f": {"electrons_per_atom": 0.2, "centre_eV": -1.91, "lower_mark_eV": -4.2, "upper_mark_eV": -0.1}, "Bi 6s": {"electrons_per_atom": 1.6, "centre_eV": -10.82, "lower_mark_eV": -11.0, "upper_mark_eV": -10.7}, "Bi 6p": {"electrons_per_atom": 3.7, "centre_eV": -2.29, "lower_mark_eV": -3.2, "upper_mark_eV": -1.7}, "Te 5s": {"electrons_per_atom": 1.6, "centre_eV": -12.19, "lower_mark_eV": -12.3, "upper_mark_eV": -11.9}, "Te 5p": {"electrons_per_atom": 4.4, "centre_eV": -4.0, "lower_mark_eV": -4.6, "upper_mark_eV": -2.9}, "Se 4p": {"electrons_per_atom": 4.6, "centre_eV": -4.27, "lower_mark_eV": -4.7, "upper_mark_eV": -3.4}}, "states_at_the_fermi_level_per_eV_per_atom": 0.45, "mean_states_per_eV_per_atom_in_ranges_from_the_fermi_level": {"−1.5 to 0 eV": 0.19, "−0.3 to 0 eV": 0.42, "0 to 0.3 eV": 0.48, "0 to 1.5 eV": 1.7}, "shares_at_the_fermi_level_percent": {"La 5d": 71, "La 4f": 15, "Bi 6p": 6, "Te 5p": 2, "Se 4p": 1, "the rest": 5}, "states_at_the_fermi_level_per_eV_per_atom_of_its_element": {"La 5d": 0.64, "La 4f": 0.13, "Bi 6s": 0.002, "Bi 6p": 0.1, "Te 5s": 0.005, "Te 5p": 0.056, "Se 4p": 0.047}}, "structure": {"cell": {"a": 7.861, "b": 4.578, "c": 7.936, "beta": 109.59}, "sites": [["La", "2m", 0.2552, 0, 0.7437], ["La", "2n", 0.2601, 0.5, 0.2608], ["Bi", "1a", 0, 0, 0], ["Bi", "1f", 0, 0.5, 0.5], ["Te", "1e", 0.5, 0.5, 0], ["Se", "1g", 0.5, 0, 0.5]], "relaxed_in": "r²SCAN+rVV10", "starting_structure": "a calculated one from the Alexandria database"}, "ground_state": {"method": "r²SCAN+rVV10", "program": "our DFT code", "energy_above_hull_meV_per_atom": 31, "magnetic_order": "none"}, "notes_on_the_results": {"notes": ["Part of La 5d lies far down, among the s bands, which pull its lower mark down to −8.0 eV, and can pull its centre too, which comes out at −2.77 eV, so neither is given as a value.", "Within 1.5 eV of the Fermi level the density of states, per eV and atom and averaged over about 0.1 eV, is highest (10.68) at the upper end of that range. Within 1.5 eV of the Fermi level it is lowest (0.022) at −1.15 eV."]}, "run_times": {"this_property": ["Our DFT code, r²SCAN+rVV10 single point with density of states (8 atoms, 200 k-points, 1,134-point k-mesh for the density of states): 44 s on 16 vCPUs (AMD EPYC)."]}}